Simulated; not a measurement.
{"molecule": "GeFBr3", "what": "The cross section and rate for the ionisation of tribromofluorogermane by electrons, with its polarisability, in the gas", "formula": "Br3FGe", "about": "Each species is calculated as one molecule in vacuum, in its lowest form found. Molecules are chosen to fill series, and some have never been made.", "series": ["The ions of MFBr3, in the gas", "The ions of GeBr3X, in the gas", "The ions of GeFX3, in the gas", "The ions of GeF₄₋ₙBrₙ, in the gas", "The ions of GeFBrₙ, in the gas"], "method": {"structure": "The lowest form found of the neutral, a singlet, from starts that the learned potential OrbMol-v2 proposed. It was relaxed in ωB97X-D3(BJ), in PySCF.", "cross_section": "The binary-encounter-Bethe (BEB) model of Kim and Rudd (Phys. Rev. A 50, 3954), a formula with no fitted constant, on the binding and kinetic energies of Hartree–Fock orbitals from PySCF 2.15.1. Those are in def2-TZVP. The level with the largest share (94%) of the orbital that ωB97X-D3(BJ)'s ion lacks is moved to ωB97M-V's vertical ionisation energy, as is any that lies above that, and the others keep Hartree–Fock's energies, which are often too deep. The rates depend strongly on those levels, so they're rougher than the peak. It's the total over all the ions that a collision gives, but leaves out excitation followed by autoionisation. Orbitals of like energies are listed together. Atoms beyond Ne have that basis uncontracted, and SBKJC core potentials, after Huo and Kim (Chem. Phys. Lett. 319, 576). Ionisation from those cores is left out.", "on_G₀W₀'s_levels": "The same sum, on ωB97X-D3(BJ)'s orbitals in that basis, with their binding energies from PySCF's G₀W₀ (density-fitted, by analytic continuation), and with no level moved. Each estimates a band of the photoelectron spectrum, without spin–orbit coupling, though beyond about 20 eV a real band often breaks up into satellites. Levels that DFT puts deeper than 40 eV only keep DFT's energies, and are marked so. A level's make-up is Löwdin's, in the free atoms' orbitals.", "dipole_and_polarisability": "ωB97M-V without its VV10 term, in PySCF, with all electrons in x2c-TZVPPall and diffuse functions. The polarisability is the electronic part alone, from the dipole in small static fields."}, "checks_against_measurements": ["On 13 measured peak cross sections of main-group molecules (etchants, CO2 and halides of Si, Ga, Ge and Sn), BEB on Hartree–Fock's levels is off by a mean of 1.54 Å² (20.6%), and it misses the limits that were set beforehand (20% in values, 50% in their differences, and 85% of those with the right sign). Its mean signed error is -9.8%, and its largest is 3.71 Å². Its differences between related molecules are 38% off, and 10 of the 11 that are clearly not zero have the right sign. On those 13, BEB on G₀W₀'s levels is off by 22.7%, and misses the limits too. On 7 more (alcohols, oxides of nitrogen and C2H2), which are too few to judge, the two are off by 12.5% and 20.6%, or 16.1% and 19.5% with a rough value for SiMe4.", "The rates, and the cross sections away from the peak, aren't checked.", "On 240 measured photoelectron bands up to 20 eV, of 50 small closed-shell molecules with no metal (matched in order), G₀W₀ is off by a mean of 0.24 eV (1.6%) and at most 1.0 eV, which passes the limit of 3% that was set beforehand. On 58 measured first bands of closed shells, many with heavy atoms, G₀W₀ is off by a mean of 0.15 eV (1.3%) and at most 0.5 eV, which passes the limit of 3% that was set beforehand. Radicals' aren't checked.", "On 16 measured polarisabilities (of hydrides, halides, three metallocenes and OsO4), ωB97M-V is off by a mean of 0.31 Å³ (3.6%), which passes the limit of 6% that was set beforehand, as do its trends. It had no case like this one, so this counts as unchecked."], "vertical_ionisation_energy_eV": {"ωB97M-V": 11.18, "PBE0-D3(BJ)": 10.71, "r²SCAN-D4": 10.47, "B2GP-PLYP-D3(BJ)": 10.95, "CCSD(T)": 11.16}, "Hartree–Fock_orbitals_[binding_eV,kinetic_eV,electrons]": [[11.9, 19.3, 2, "moved to the ionisation energy"], [12.1, 19.0, 4], [12.5, 18.4, 4], [12.8, 19.5, 2], [14.3, 21.4, 4], [17.1, 39.4, 2], [18.2, 77.4, 4], [20.8, 47.9, 2], [28.8, 13.4, 4], [29.8, 12.2, 2], [43.0, 102.9, 2], [715.6, 1013.4, 2]], "BEB_cross_section_Å²": {"12 eV": 0.107, "15 eV": 1.92, "20 eV": 5.43, "30 eV": 10.0, "50 eV": 13.6, "70 eV": 14.1, "100 eV": 13.6, "200 eV": 10.5, "500 eV": 6.07, "1000 eV": 3.65}, "its_peak": {"eV": 70, "Å²": 14.1}, "BEB_rate_coefficient_for_Maxwellian_electrons_m³_per_s": {"kT = 2 eV": {"value": 2.4e-16, "with_the_methods'_highest_and_lowest_ionisation_energies": [2.4e-16, 2.8e-16]}, "kT = 3 eV": {"value": 2.5e-15, "with_the_methods'_highest_and_lowest_ionisation_energies": [2.5e-15, 2.7e-15]}, "kT = 5 eV": {"value": 1.8e-14, "with_the_methods'_highest_and_lowest_ionisation_energies": [1.8e-14, 1.9e-14]}, "kT = 10 eV": {"value": 9.9e-14, "with_the_methods'_highest_and_lowest_ionisation_energies": [9.9e-14, 1e-13]}}, "on_G₀W₀'s_levels": {"G₀W₀_levels_[binding_eV,kinetic_eV,electrons,make-up]": [[11.4, 19.6, 4, "100% Br 4p"], [11.5, 19.6, 2, "99% Br 4p"], [11.9, 19.0, 4, "98% Br 4p"], [12.2, 21.4, 2, "89% Br 4p"], [13.5, 33.4, 4, "64% Br 4p, 22% F 2p"], [15.7, 51.9, 2, "51% F 2p, 29% Br 4p"], [15.7, 64.8, 4, "73% F 2p"], [18.8, 35.7, 2, "30% F 2p, 27% Ge 4s"], [24.9, 13.7, 4, "87% Br 4s"], [25.7, 12.6, 2, "77% Br 4s"], [36.7, 102.8, 2, "87% F 2s"], [673.8, 1012.9, 2, "100% F 1s", "DFT's"]], "BEB_cross_section_Å²": {"12 eV": 0.241, "15 eV": 2.52, "20 eV": 6.37, "30 eV": 11.4, "50 eV": 15.1, "70 eV": 15.7, "100 eV": 15.0, "200 eV": 11.5, "500 eV": 6.64, "1000 eV": 3.99}, "its_peak": {"eV": 68, "Å²": 15.7}, "BEB_rate_coefficient_for_Maxwellian_electrons_m³_per_s": {"kT = 2 eV": 3.3e-16, "kT = 3 eV": 3.1e-15, "kT = 5 eV": 2.2e-14, "kT = 10 eV": 1.1e-13}, "agreement": "Its first level, at 11.25 eV, is within 1% of ωB97M-V's vertical ionisation energy without its spin–orbit shift. Its peak is 11% above that on Hartree–Fock's levels, and its rate at kT = 3 eV is 26% above theirs."}, "in_ωB97M-V": {"dipole_moment_D": 1.23, "mean_polarisability_Å³": 13.9}, "atoms_in_ωB97X-D3(BJ)_Å": "Ge 0.000 0.000 0.000; F -0.238 -1.213 -1.195; Br -2.020 0.870 0.488; Br 0.921 -0.991 1.802; Br 1.374 1.554 -0.879", "run_times": ["ωB97X-D3(BJ) relaxations of a neutral species, with its vibrations, and its single points in four functionals and with spin–orbit coupling, and its ions at that structure, its Hartree–Fock orbitals and its dipole in small fields, in PySCF (5 atoms): 619 s on 8 vCPUs (AMD EPYC).", "ωB97X-D3(BJ) single points of a neutral and its cation, with the neutral's Hartree–Fock orbitals and G0W0 levels, in PySCF (5 atoms): 205 s on 4 vCPUs (Intel Xeon)."]}